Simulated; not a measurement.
{"material": "monolayer MoSSe (Se side down) on In(101)", "family": "contacts to monolayer semiconductors", "design": {"channel": "Se-down-MoSSe", "contact": "In", "face": null}, "system": "monolayer MoSSe (Se side down) on In(101)", "channel": "MoSSe (Se side down)", "contact": "In", "contact_structure": "body-centred tetragonal", "contact_face": "(101)", "method": "One unstrained sheet on a slab of the contact, relaxed in r²SCAN+rVV10 by our DFT code, with 0.1 eV of Gaussian smearing, from a structure that the learned potential PET-MAD had chosen and relaxed. The Fermi level and the electrostatic potential are from r²SCAN+rVV10 single points in our DFT code. The work of separation is from r²SCAN+rVV10 single points on the whole and its two parts, in our DFT code. The free sheet's HSE06 band edges, from our DFT code, with corrections for spin–orbit coupling and the k-mesh from r²SCAN+rVV10 in VASP 6.6.1 (our patched build), are placed by the electrostatic potential at the sheet's innermost atoms. The values are the cells' weighted mean. The sheet can shift the work function even of this contact's underside, so that is taken from a single point on each bare slab, with the contact's atoms left in place, in r²SCAN+rVV10 in our DFT code. The change in the vacuum level is counted from that bare underside too, so it includes any change that the sheet makes by moving the contact's top atoms.", "check_against_measurements": {"summary": "Against published spectra of 18 monolayers on clean conductors (such as those of Bruix et al.), hole barriers were 0.20 eV off (root mean square, and 0.64 at worst), and the change from one channel to another 0.13 eV off, while three monolayer transistors' electron barriers (Xing et al. and Liu et al.) were 0.16 to 0.63 eV under the calculated ones. The change from one contact to another is much less sure: in those spectra it was 0.23 eV off, no better than predicting no change (0.20), and in devices, mostly of thicker flakes that were calculated as one sheet, it was 0.34 eV off against 0.42, a gain that rests on one laboratory's series, with only 5 of 14 large calculated changes measured at half their size or more. One more measured contact gave no result, as its relaxation didn't settle. A later comparison, with one spectrum each of MoSSe, WSSe, PtTe₂, phosphorene, arsenene and PbI₂ (such as that of Sakano et al.), was worse: their hole barriers were 0.38 eV off (0.73 for phosphorene), and a change of channel 0.41 eV, against 0.73 for predicting none. Beyond those, only the dichalcogenides of Mo and W, PtSe₂, InSe and GaSe were compared. The other properties, the metallic compounds and most of the other contacts weren't.", "properties": {"electron barrier": {"bar": "missed, with an error of 0.23 eV in a change of contact in spectra, against 0.20 for predicting no change, though it met the bar in devices and, over all the spectra, for a change of channel", "least_change_taken_as_resolved": "0.45 eV"}, "hole barrier": {"bar": "missed, with an error of 0.23 eV in a change of contact in spectra, against 0.20 for predicting no change, though it met the bar in devices and, over all the spectra, for a change of channel", "least_change_taken_as_resolved": "0.45 eV"}}, "failed": {"a barrier's change between two contacts, against spectra": "an error in a change of 0.23 eV, against a bar of 0.40 and 0.20 for predicting no change, though it beat that against devices"}}, "limits": "This is an ideal, clean and static contact to an undoped sheet, unlike a metal that is evaporated straight onto one. The free sheet's edges are moved rigidly, which leaves out the contact's screening of the gap and the mixing of their states. Barriers read from transistors can be far lower. Only pure Fe, Co and Ni have spin, and no charge density wave is looked for, though a contact's free top layer can relax into one. A thin slab's work function and the change in its vacuum level swing with its thickness, and the sheet can settle differently on each slab. Here the two slabs' changes are 0.24 eV apart (6.1% of the work function).", "notes": ["its edges are moved with the potential at its middle, so once carriers enter a band that lies on one side, the barriers can be off by about 0.3 eV"], "definitions": "The electron barrier is the sheet's conduction edge less the Fermi level, and the hole barrier the Fermi level less its valence edge. The spacing is between the two facing planes of atoms. The work of separation parts the two without letting either relax.", "free_sheet": {"structure": "Janus 2H", "lattice_A": [3.237, 3.237], "ionisation_energy_eV": 5.588, "electron_affinity_eV": 3.641}, "values": {"electron_barrier_eV": 0.539, "hole_barrier_eV": 1.409, "work_function_of_slab_underside_eV": 3.932, "vacuum_level_change_on_adding_sheet_eV": 0.986, "rigid_work_of_separation_J_per_m2": 0.434, "spacing_between_outer_planes_A": 3.229}, "cells": [{"contact_thickness": "4 planes", "contact_strains": [0.0165, 0.0009], "area_A2": 145.16, "weight": 0.5, "values": {"electron_barrier_eV": 0.597, "hole_barrier_eV": 1.351, "work_function_of_slab_underside_eV": 3.872, "vacuum_level_change_on_adding_sheet_eV": 1.106, "rigid_work_of_separation_J_per_m2": 0.433, "spacing_between_outer_planes_A": 3.254}, "largest_force_eV_per_A": 0.027, "structure_from_learned_potential": {"cell_A": [[-1.618, 8.409, 0.0], [-16.183, -5.606, 0.0], [0.0, 0.0, 28.622]], "symbols": ["Mo", "S", "Se", "Mo", "S", "Se", "Mo", "S", "Se", "Mo", "S", "Se", "Mo", "S", "Se", "Mo", "S", "Se", "Mo", "S", "Se", "Mo", "S", "Se", "Mo", "S", "Se", "Mo", "S", "Se", "Mo", "S", "Se", "Mo", "S", "Se", "Mo", "S", "Se", "Mo", "S", "Se", "Mo", "S", "Se", "Mo", "S", "Se", "In", "In", "In", "In", "In", "In", "In", "In", "In", "In", "In", "In", "In", "In", "In", "In", "In", "In", "In", "In", "In", "In", "In", "In", "In", "In", "In", "In", "In", "In", "In", "In", "In", "In", "In", "In", "In", "In", "In", "In", "In", "In", "In", "In", "In", "In", "In", "In", "In", "In", "In", "In", "In", "In", "In", "In", "In", "In", "In", "In"], "positions_A": [[-24.727, 1.425, 20.086], [-24.729, 3.295, 21.618], [-24.724, 3.294, 18.4], [-26.345, 4.227, 20.083], [-26.346, 6.098, 21.614], [-26.343, 6.098, 18.4], [-21.489, 1.428, 20.089], [-21.492, 3.296, 21.622], [-21.491, 3.294, 18.406], [-23.108, 4.229, 20.087], [-23.109, 6.1, 21.617], [-23.104, 6.1, 18.401], [-24.724, 7.034, 20.084], [-24.728, 8.9, 21.619], [-24.724, 8.902, 18.403], [-18.252, 1.425, 20.084], [-18.253, 3.295, 21.616], [-18.253, 3.295, 18.4], [-19.874, 4.23, 20.087], [-19.872, 6.099, 21.619], [-19.87, 6.097, 18.402], [-21.488, 7.035, 20.085], [-21.489, 8.902, 21.62], [-21.489, 8.904, 18.401], [-16.634, 4.23, 20.084], [-16.635, 6.097, 21.616], [-16.632, 6.098, 18.4], [-18.254, 7.033, 20.085], [-18.255, 8.9, 21.619], [-18.251, 8.899, 18.4], [-13.397, 4.231, 20.085], [-13.398, 6.099, 21.617], [-13.396, 6.101, 18.4], [-15.014, 7.035, 20.086], [-15.018, 8.901, 21.621], [-15.016, 8.902, 18.404], [-16.635, 9.833, 20.087], [-16.636, 11.705, 21.616], [-16.634, 11.704, 18.401], [-10.164, 4.23, 20.084], [-10.163, 6.097, 21.618], [-10.159, 6.097, 18.4], [-11.778, 7.033, 20.084], [-11.78, 8.901, 21.618], [-11.779, 8.902, 18.399], [-13.4, 9.835, 20.088], [-13.4, 11.705, 21.618], [-13.399, 11.702, 18.401], [-13.024, -4.499, 15.005], [-15.672, -2.422, 15.008], [-11.376, 5.075, 14.981], [-12.443, -1.3, 14.992], [-15.144, 0.73, 14.988], [-6.488, -2.246, 14.998], [-9.234, -0.16, 14.992], [-11.936, 1.904, 14.973], [-3.278, -1.096, 14.979], [-6.017, 0.916, 14.984], [-8.686, 3.009, 15.028], [-0.055, 0.026, 15.007], [-2.769, 2.084, 14.98], [-5.454, 4.101, 14.993], [-2.21, 5.257, 14.991], [-12.824, 3.65, 12.284], [-13.903, -2.704, 12.284], [-9.587, 4.771, 12.284], [-10.666, -1.582, 12.284], [-13.363, 0.473, 12.284], [-6.35, 5.892, 12.284], [-7.429, -0.461, 12.284], [-10.127, 1.594, 12.284], [-3.114, 7.014, 12.284], [-4.193, 0.66, 12.284], [-6.89, 2.716, 12.284], [-16.06, 2.529, 12.284], [-0.956, 1.781, 12.284], [-3.653, 3.837, 12.284], [-16.6, -0.648, 12.284], [-11.083, 3.376, 9.684], [-12.162, -2.978, 9.684], [-7.846, 4.497, 9.684], [-8.925, -1.856, 9.684], [-11.622, 0.199, 9.684], [-4.609, 5.618, 9.684], [-5.688, -0.735, 9.684], [-8.385, 1.32, 9.684], [-1.373, 6.74, 9.684], [-2.452, 0.386, 9.684], [-5.149, 2.442, 9.684], [-14.319, 2.255, 9.684], [-15.398, -4.099, 9.684], [-1.912, 3.563, 9.684], [-14.859, -0.922, 9.684], [-9.341, 3.102, 7.0], [-10.42, -3.252, 7.0], [-6.105, 4.223, 7.0], [-7.184, -2.131, 7.0], [-9.881, -0.075, 7.0], [-2.868, 5.344, 7.0], [-3.947, -1.009, 7.0], [-6.644, 1.046, 7.0], [-15.815, 0.859, 7.0], [-0.71, 0.112, 7.0], [-3.408, 2.167, 7.0], [-12.578, 1.98, 7.0], [-13.657, -4.373, 7.0], [-16.354, -2.317, 7.0], [-13.118, -1.196, 7.0]]}, "structure_after_dft": {"cell_A": [[-1.618, 8.409, 0.0], [-16.183, -5.606, 0.0], [0.0, 0.0, 28.622]], "symbols": ["Mo", "S", "Se", "Mo", "S", "Se", "Mo", "S", "Se", "Mo", "S", "Se", "Mo", "S", "Se", "Mo", "S", "Se", "Mo", "S", "Se", "Mo", "S", "Se", "Mo", "S", "Se", "Mo", "S", "Se", "Mo", "S", "Se", "Mo", "S", "Se", "Mo", "S", "Se", "Mo", "S", "Se", "Mo", "S", "Se", "Mo", "S", "Se", "In", "In", "In", "In", "In", "In", "In", "In", "In", "In", "In", "In", "In", "In", "In", "In", "In", "In", "In", "In", "In", "In", "In", "In", "In", "In", "In", "In", "In", "In", "In", "In", "In", "In", "In", "In", "In", "In", "In", "In", "In", "In", "In", "In", "In", "In", "In", "In", "In", "In", "In", "In", "In", "In", "In", "In", "In", "In", "In", "In"], "positions_A": [[-24.722, 1.426, 19.987], [-24.724, 3.295, 21.509], [-24.725, 3.295, 18.29], [-26.342, 4.229, 19.987], [-26.341, 6.1, 21.507], [-26.342, 6.1, 18.297], [-21.485, 1.43, 19.988], [-21.488, 3.297, 21.51], [-21.49, 3.297, 18.286], [-23.107, 4.23, 19.988], [-23.103, 6.101, 21.508], [-23.104, 6.1, 18.292], [-24.72, 7.036, 19.987], [-24.721, 8.903, 21.509], [-24.721, 8.905, 18.287], [-18.25, 1.427, 19.985], [-18.251, 3.297, 21.507], [-18.253, 3.297, 18.294], [-19.873, 4.232, 19.987], [-19.868, 6.101, 21.507], [-19.868, 6.099, 18.287], [-21.485, 7.036, 19.984], [-21.485, 8.903, 21.508], [-21.486, 8.905, 18.285], [-16.632, 4.232, 19.987], [-16.63, 6.1, 21.507], [-16.628, 6.101, 18.292], [-18.249, 7.034, 19.985], [-18.25, 8.901, 21.508], [-18.249, 8.901, 18.285], [-13.395, 4.232, 19.986], [-13.392, 6.101, 21.507], [-13.393, 6.102, 18.288], [-15.01, 7.037, 19.987], [-15.013, 8.903, 21.51], [-15.014, 8.904, 18.285], [-16.632, 9.834, 19.988], [-16.632, 11.705, 21.508], [-16.633, 11.704, 18.293], [-10.161, 4.232, 19.986], [-10.158, 6.1, 21.508], [-10.156, 6.099, 18.285], [-11.774, 7.034, 19.984], [-11.777, 8.902, 21.508], [-11.779, 8.904, 18.288], [-13.398, 9.838, 19.988], [-13.396, 11.707, 21.509], [-13.397, 11.706, 18.288], [-13.089, -4.456, 15.045], [-15.739, -2.386, 15.04], [-11.443, 5.11, 15.035], [-12.514, -1.26, 15.037], [-15.219, 0.771, 15.023], [-6.557, -2.215, 15.032], [-9.303, -0.115, 15.04], [-12.012, 1.937, 15.017], [-3.369, -1.055, 15.024], [-6.085, 0.962, 15.024], [-8.753, 3.046, 15.056], [-0.134, 0.067, 15.041], [-2.828, 2.12, 15.025], [-5.511, 4.142, 15.042], [-2.282, 5.303, 15.042], [-12.824, 3.65, 12.355], [-13.903, -2.704, 12.355], [-9.587, 4.771, 12.355], [-10.666, -1.582, 12.355], [-13.363, 0.473, 12.355], [-6.35, 5.892, 12.355], [-7.429, -0.461, 12.355], [-10.127, 1.594, 12.355], [-3.114, 7.014, 12.355], [-4.193, 0.66, 12.355], [-6.89, 2.716, 12.355], [-16.06, 2.529, 12.355], [-0.956, 1.781, 12.355], [-3.653, 3.837, 12.355], [-16.6, -0.648, 12.355], [-11.083, 3.376, 9.787], [-12.162, -2.978, 9.787], [-7.846, 4.497, 9.787], [-8.925, -1.856, 9.787], [-11.622, 0.199, 9.787], [-4.609, 5.618, 9.787], [-5.688, -0.735, 9.787], [-8.385, 1.32, 9.787], [-1.373, 6.74, 9.787], [-2.452, 0.386, 9.787], [-5.149, 2.442, 9.787], [-14.319, 2.255, 9.787], [-15.398, -4.099, 9.787], [-1.912, 3.563, 9.787], [-14.859, -0.922, 9.787], [-9.341, 3.102, 7.142], [-10.42, -3.252, 7.142], [-6.105, 4.223, 7.142], [-7.184, -2.131, 7.142], [-9.881, -0.075, 7.142], [-2.868, 5.344, 7.142], [-3.947, -1.009, 7.142], [-6.644, 1.046, 7.142], [-15.815, 0.859, 7.142], [-0.71, 0.112, 7.142], [-3.408, 2.167, 7.142], [-12.578, 1.98, 7.142], [-13.657, -4.373, 7.142], [-16.354, -2.317, 7.142], [-13.118, -1.196, 7.142]]}}, {"contact_thickness": "5 planes", "contact_strains": [0.0165, 0.0009], "area_A2": 145.16, "weight": 0.5, "values": {"electron_barrier_eV": 0.48, "hole_barrier_eV": 1.467, "work_function_of_slab_underside_eV": 3.993, "vacuum_level_change_on_adding_sheet_eV": 0.866, "rigid_work_of_separation_J_per_m2": 0.435, "spacing_between_outer_planes_A": 3.203}, "largest_force_eV_per_A": 0.037, "structure_from_learned_potential": {"cell_A": [[-1.618, 8.409, 0.0], [-16.183, -5.606, 0.0], [0.0, 0.0, 31.324]], "symbols": ["Mo", "S", "Se", "Mo", "S", "Se", "Mo", "S", "Se", "Mo", "S", "Se", "Mo", "S", "Se", "Mo", "S", "Se", "Mo", "S", "Se", "Mo", "S", "Se", "Mo", "S", "Se", "Mo", "S", "Se", "Mo", "S", "Se", "Mo", "S", "Se", "Mo", "S", "Se", "Mo", "S", "Se", "Mo", "S", "Se", "Mo", "S", "Se", "In", "In", "In", "In", "In", "In", "In", "In", "In", "In", "In", "In", "In", "In", "In", "In", "In", "In", "In", "In", "In", "In", "In", "In", "In", "In", "In", "In", "In", "In", "In", "In", "In", "In", "In", "In", "In", "In", "In", "In", "In", "In", "In", "In", "In", "In", "In", "In", "In", "In", "In", "In", "In", "In", "In", "In", "In", "In", "In", "In", "In", "In", "In", "In", "In", "In", "In", "In", "In", "In", "In", "In", "In", "In", "In"], "positions_A": [[-16.499, 4.225, 22.786], [-16.499, 6.092, 24.319], [-16.496, 6.093, 21.103], [-18.118, 7.027, 22.787], [-18.119, 8.894, 24.321], [-18.115, 8.894, 21.103], [-13.261, 4.226, 22.787], [-13.262, 6.093, 24.32], [-13.26, 6.095, 21.103], [-14.88, 7.029, 22.789], [-14.883, 8.896, 24.324], [-14.88, 8.896, 21.108], [-16.499, 9.828, 22.79], [-16.501, 11.7, 24.318], [-16.498, 11.699, 21.103], [-10.028, 4.225, 22.786], [-10.027, 6.091, 24.321], [-10.023, 6.092, 21.104], [-11.643, 7.027, 22.787], [-11.645, 8.896, 24.32], [-11.644, 8.896, 21.103], [-13.264, 9.83, 22.791], [-13.264, 11.7, 24.32], [-13.262, 11.697, 21.104], [-8.408, 7.026, 22.789], [-8.41, 8.896, 24.321], [-8.405, 8.895, 21.104], [-10.026, 9.828, 22.786], [-10.026, 11.699, 24.318], [-10.024, 11.698, 21.103], [-5.171, 7.028, 22.792], [-5.173, 8.897, 24.324], [-5.172, 8.895, 21.108], [-6.789, 9.831, 22.79], [-6.79, 11.7, 24.32], [-6.786, 11.701, 21.104], [-8.406, 12.636, 22.787], [-8.409, 14.501, 24.322], [-8.405, 14.503, 21.106], [-1.934, 7.025, 22.786], [-1.935, 8.896, 24.318], [-1.934, 8.896, 21.103], [-3.556, 9.831, 22.789], [-3.553, 11.699, 24.321], [-3.551, 11.698, 21.105], [-5.169, 12.636, 22.787], [-5.17, 14.502, 24.322], [-5.171, 14.504, 21.104], [-13.018, -4.494, 17.696], [-15.669, -2.422, 17.695], [-11.375, 5.074, 17.679], [-12.439, -1.296, 17.683], [-15.152, 0.731, 17.68], [-6.492, -2.247, 17.69], [-9.229, -0.158, 17.686], [-11.941, 1.9, 17.668], [-3.282, -1.097, 17.669], [-6.012, 0.92, 17.68], [-8.683, 3.008, 17.713], [-0.053, 0.024, 17.705], [-2.759, 2.079, 17.677], [-5.445, 4.104, 17.689], [-2.212, 5.257, 17.686], [-12.824, 3.65, 14.965], [-13.903, -2.704, 14.965], [-9.587, 4.771, 14.965], [-10.666, -1.582, 14.965], [-13.363, 0.473, 14.965], [-6.35, 5.892, 14.965], [-7.429, -0.461, 14.965], [-10.127, 1.594, 14.965], [-3.114, 7.014, 14.965], [-4.193, 0.66, 14.965], [-6.89, 2.716, 14.965], [-16.06, 2.529, 14.965], [-0.956, 1.781, 14.965], [-3.653, 3.837, 14.965], [-16.6, -0.648, 14.965], [-11.083, 3.376, 12.325], [-12.162, -2.978, 12.325], [-7.846, 4.497, 12.325], [-8.925, -1.856, 12.325], [-11.622, 0.199, 12.325], [-4.609, 5.618, 12.325], [-5.688, -0.735, 12.325], [-8.385, 1.32, 12.325], [-1.373, 6.74, 12.325], [-2.452, 0.386, 12.325], [-5.149, 2.442, 12.325], [-14.319, 2.255, 12.325], [-15.398, -4.099, 12.325], [-1.912, 3.563, 12.325], [-14.859, -0.922, 12.325], [-9.341, 3.102, 9.697], [-10.42, -3.252, 9.697], [-6.105, 4.223, 9.697], [-7.184, -2.131, 9.697], [-9.881, -0.075, 9.697], [-2.868, 5.344, 9.697], [-3.947, -1.009, 9.697], [-6.644, 1.046, 9.697], [-15.815, 0.859, 9.697], [-0.71, 0.112, 9.697], [-3.408, 2.167, 9.697], [-12.578, 1.98, 9.697], [-13.657, -4.373, 9.697], [-16.354, -2.317, 9.697], [-13.118, -1.196, 9.697], [-7.6, 2.828, 7.0], [-10.297, 4.883, 7.0], [-4.364, 3.949, 7.0], [-7.061, 6.004, 7.0], [-8.14, -0.349, 7.0], [-1.127, 5.07, 7.0], [-3.824, 7.126, 7.0], [-4.903, 0.772, 7.0], [-14.074, 0.585, 7.0], [-16.771, 2.641, 7.0], [-1.666, 1.893, 7.0], [-10.837, 1.706, 7.0], [-13.534, 3.762, 7.0], [-14.613, -2.592, 7.0], [-11.376, -1.47, 7.0]]}, "structure_after_dft": {"cell_A": [[-1.618, 8.409, 0.0], [-16.183, -5.606, 0.0], [0.0, 0.0, 31.324]], "symbols": ["Mo", "S", "Se", "Mo", "S", "Se", "Mo", "S", "Se", "Mo", "S", "Se", "Mo", "S", "Se", "Mo", "S", "Se", "Mo", "S", "Se", "Mo", "S", "Se", "Mo", "S", "Se", "Mo", "S", "Se", "Mo", "S", "Se", "Mo", "S", "Se", "Mo", "S", "Se", "Mo", "S", "Se", "Mo", "S", "Se", "Mo", "S", "Se", "In", "In", "In", "In", "In", "In", "In", "In", "In", "In", "In", "In", "In", "In", "In", "In", "In", "In", "In", "In", "In", "In", "In", "In", "In", "In", "In", "In", "In", "In", "In", "In", "In", "In", "In", "In", "In", "In", "In", "In", "In", "In", "In", "In", "In", "In", "In", "In", "In", "In", "In", "In", "In", "In", "In", "In", "In", "In", "In", "In", "In", "In", "In", "In", "In", "In", "In", "In", "In", "In", "In", "In", "In", "In", "In"], "positions_A": [[-16.494, 4.229, 22.612], [-16.493, 6.098, 24.132], [-16.491, 6.097, 20.916], [-18.112, 7.032, 22.61], [-18.114, 8.898, 24.133], [-18.112, 8.899, 20.91], [-13.259, 4.229, 22.612], [-13.255, 6.098, 24.132], [-13.256, 6.099, 20.911], [-14.872, 7.034, 22.611], [-14.876, 8.9, 24.135], [-14.877, 8.902, 20.909], [-16.495, 9.832, 22.614], [-16.495, 11.703, 24.134], [-16.495, 11.702, 20.917], [-10.023, 4.229, 22.611], [-10.021, 6.098, 24.132], [-10.02, 6.096, 20.909], [-11.638, 7.033, 22.608], [-11.64, 8.9, 24.133], [-11.642, 8.902, 20.912], [-13.26, 9.836, 22.614], [-13.259, 11.705, 24.134], [-13.261, 11.703, 20.913], [-8.401, 7.03, 22.611], [-8.404, 8.898, 24.134], [-8.404, 8.899, 20.914], [-10.023, 9.834, 22.612], [-10.021, 11.704, 24.132], [-10.021, 11.703, 20.92], [-5.165, 7.034, 22.612], [-5.168, 8.901, 24.135], [-5.17, 8.901, 20.911], [-6.786, 9.833, 22.614], [-6.783, 11.704, 24.132], [-6.783, 11.703, 20.916], [-8.4, 12.64, 22.611], [-8.401, 14.507, 24.133], [-8.4, 14.508, 20.91], [-1.929, 7.031, 22.61], [-1.931, 8.9, 24.132], [-1.932, 8.9, 20.918], [-3.552, 9.836, 22.613], [-3.548, 11.705, 24.132], [-3.548, 11.702, 20.911], [-5.165, 12.64, 22.609], [-5.165, 14.507, 24.132], [-5.165, 14.51, 20.909], [-12.796, -4.46, 17.706], [-15.486, -2.408, 17.71], [-11.173, 5.073, 17.708], [-12.236, -1.286, 17.715], [-14.914, 0.759, 17.716], [-6.3, -2.226, 17.722], [-8.987, -0.159, 17.718], [-11.712, 1.898, 17.696], [-3.054, -1.101, 17.704], [-5.757, 0.946, 17.705], [-8.47, 3.016, 17.706], [0.172, 0.032, 17.71], [-2.565, 2.087, 17.698], [-5.247, 4.14, 17.713], [-1.973, 5.257, 17.719], [-12.824, 3.65, 15.007], [-13.903, -2.704, 15.007], [-9.587, 4.771, 15.007], [-10.666, -1.582, 15.007], [-13.363, 0.473, 15.007], [-6.35, 5.892, 15.007], [-7.429, -0.461, 15.007], [-10.127, 1.594, 15.007], [-3.114, 7.014, 15.007], [-4.193, 0.66, 15.007], [-6.89, 2.716, 15.007], [-16.06, 2.529, 15.007], [-0.956, 1.781, 15.007], [-3.653, 3.837, 15.007], [-16.6, -0.648, 15.007], [-11.083, 3.376, 12.439], [-12.162, -2.978, 12.439], [-7.846, 4.497, 12.439], [-8.925, -1.856, 12.439], [-11.622, 0.199, 12.439], [-4.609, 5.618, 12.439], [-5.688, -0.735, 12.439], [-8.385, 1.32, 12.439], [-1.373, 6.74, 12.439], [-2.452, 0.386, 12.439], [-5.149, 2.442, 12.439], [-14.319, 2.255, 12.439], [-15.398, -4.099, 12.439], [-1.912, 3.563, 12.439], [-14.859, -0.922, 12.439], [-9.341, 3.102, 9.884], [-10.42, -3.252, 9.884], [-6.105, 4.223, 9.884], [-7.184, -2.131, 9.884], [-9.881, -0.075, 9.884], [-2.868, 5.344, 9.884], [-3.947, -1.009, 9.884], [-6.644, 1.046, 9.884], [-15.815, 0.859, 9.884], [-0.71, 0.112, 9.884], [-3.408, 2.167, 9.884], [-12.578, 1.98, 9.884], [-13.657, -4.373, 9.884], [-16.354, -2.317, 9.884], [-13.118, -1.196, 9.884], [-7.6, 2.828, 7.239], [-10.297, 4.883, 7.239], [-4.364, 3.949, 7.239], [-7.061, 6.004, 7.239], [-8.14, -0.349, 7.239], [-1.127, 5.07, 7.239], [-3.824, 7.126, 7.239], [-4.903, 0.772, 7.239], [-14.074, 0.585, 7.239], [-16.771, 2.641, 7.239], [-1.666, 1.893, 7.239], [-10.837, 1.706, 7.239], [-13.534, 3.762, 7.239], [-14.613, -2.592, 7.239], [-11.376, -1.47, 7.239]]}}], "notes_on_the_results": {"notes": ["the sheet is polar, so its ionisation energy and affinity are those of the side that faces the contact; on the free sheet's far side the vacuum level differs from that side's by +0.74 eV, in r²SCAN+rVV10"]}, "run_times": ["starting structure from the learned potential PET-MAD, 2 runs (108 to 123 atoms): 32 to 33 s each on 16 vCPUs (AMD EPYC).", "r²SCAN+rVV10 relaxation in our DFT code, 2 runs (108 to 123 atoms): 286 to 1,100 s each on 60 vCPUs (AMD EPYC).", "r²SCAN+rVV10 single point in our DFT code, 2 runs (108 to 123 atoms): 116 to 207 s each on 60 vCPUs (AMD EPYC).", "r²SCAN+rVV10 single points on the whole and its two parts in our DFT code, 2 runs (108 to 123 atoms): 168 to 269 s each on 60 vCPUs (AMD EPYC).", "single point in r²SCAN+rVV10, in our DFT code, 2 runs (60 to 75 atoms): 70 to 307 s each on 16 vCPUs (Intel Xeon)."]}